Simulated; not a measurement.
{"formula": "Fe4Ni15Zn", "space_group": "P4/mmm", "property": "magnetocrystalline anisotropy and orbital moments", "method": {"name": "r²SCAN with spin–orbit coupling, in the projected form, by second variation, summed by tetrahedra", "program": "dft", "known_error": "On 20 ferromagnetic metals in our tests, given their measured structures and orders, it had the measured easy direction for 16 and the anisotropy constant within a factor of two for 10, but another order can reverse its sign. r²SCAN has no unique form for spins that can tilt. On 60 random magnets with small cells, in the DFT code but with smearing, older PAW data and coarser k-meshes, the spin–orbit part in its multicollinear form, which we trust less, differed from the projected form's by a median of 21%, and had the other sign for 6. In the projected form, second variation came within 10% of self-consistent runs for 56 of the 58 of those that had both."}, "notes": ["The anisotropy is for 0 K, and includes the dipolar energy. We haven't tested the orbital moments against measurements.", "An element's sites are numbered as they come in the structure.", "The remaining notes are on the crystal's structure and ground state.", "r²SCAN can give a metal moments that are too large, or that the real one lacks, and can choose the wrong order."], "structure": {"cell": {"a": 3.519, "c": 17.544}, "sites": [["Fe", "2g", 0, 0, 0.199], ["Fe", "2g", 0, 0, 0.3998], ["Ni", "1c", 0.5, 0.5, 0], ["Ni", "2e", 0, 0.5, 0.5], ["Ni", "2h", 0.5, 0.5, 0.2013], ["Ni", "2h", 0.5, 0.5, 0.4003], ["Ni", "4i", 0, 0.5, 0.102], ["Ni", "4i", 0, 0.5, 0.3004], ["Zn", "1a", 0, 0, 0]], "relaxed_in": "r²SCAN", "starting_structure": "a calculated one from the Alexandria database"}, "values": {"anisotropy_constant_MJ_per_m3": -0.2, "anisotropy_energy_meV_per_magnetic_atom": -0.014, "easy_plane_at_right_angles_to": "c", "direction_is_clear_of_the_k_point_error": true, "field_that_turns_it_out_of_the_plane_T": 0.41, "spin_magnetisation_T": 1.2, "orbital_moments_μB": {"spins along c": {"Fe1": 0.051, "Fe2": 0.051, "Ni1": 0.03, "Ni2": 0.044, "Ni3": 0.043, "Ni4": 0.045, "Ni5": 0.038, "Ni6": 0.044}, "spins along a": {"Fe1": 0.05, "Fe2": 0.052, "Ni1": 0.036, "Ni2": 0.044, "Ni3": 0.041, "Ni4": 0.044, "Ni5": 0.038, "Ni6": 0.044}}}, "ground_state": {"method": "r²SCAN", "program": "dft", "energy_above_hull_meV_per_atom": 0, "magnetic_order": "ferromagnetic"}, "notes_on_the_results": {"notes": ["Spin–orbit coupling is added to the collinear state by second variation. In r²SCAN the spin moments within atomic spheres are Fe1 3.16, Fe2 3.18, Ni1 0.53, Ni2 0.81, Ni3 0.77, Ni4 0.81, Ni5 0.68, Ni6 0.82, Zn −0.05 μB. The magnetic atoms are taken to be those of Fe1, Fe2, Ni1, Ni2, Ni3, Ni4, Ni5 and Ni6.", "The spins lie in the plane at right angles to c. Along c they cost 0.0141 meV per magnetic atom more, so K = −0.198 MJ/m³, to within about 0.016 from the k-points and how they are summed.", "In meV per magnetic atom, the energy along a less that along c is made of −0.0094 from spin–orbit coupling in second variation with smearing, +0.0001 from removing the smearing and −0.0048 from the dipolar fields between the atoms (without a sample's shape). Half the change in each element's spin–orbit energy is Fe +0.0015, Ni −0.0106, Zn −0.0003. That splits what two elements cause together equally between them, and would add up to the first part if second order were exact.", "Orbital moments are means over a site's atoms, projected on orthogonalised (Löwdin) atomic orbitals, in second variation, and positive where parallel to the atom's spin.", "As a magnet it has no easy axis, and so no magnetic hardness.", "The dipolar part is summed over the spin density of the run without spin–orbit coupling. It leaves out each atom's field on itself, taking an atom to be all the points that lie nearest to it.", "In its projected form, r²SCAN sees the spin density only along the direction that is being tested, so a tilt of the spins away from that direction has no exchange field.", "The finest k-mesh has 2,904 points. The directions' energies are summed on it by tetrahedra, which have no smearing but converge more slowly with the k-mesh. The density, the spin and orbital moments and the elements' shares have a Gaussian smearing of 0.1 eV. The PAW data and the cutoff, of 561 eV, are the defaults of the DFT code."]}, "run_times": {"this_property": ["r²SCAN single point (20 atoms, 363 k-points, spin-polarised): 1.7 min on 8 vCPUs (Intel Xeon).", "NumPy and SciPy, dipolar sum over the spin density: 23 s on 8 vCPUs (Intel Xeon).", "r²SCAN single point with force-theorem magnetic anisotropy, continued from the converged state (20 atoms, 363 k-points, 2,904-point k-mesh for the non-self-consistent bands, spin-polarised): 25 min on 8 vCPUs (Intel Xeon).", "Together these used 3.6 vCPU-hours."]}}